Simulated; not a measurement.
{"formula": "LaAg6Zn6", "space_group": "Immm", "property": "Bader charges", "method": {"name": "r²SCAN, with Bader's analysis of the density", "program": "our DFT code", "known_error": "In our tests on over 100 crystals, our DFT code's and VASP's mean charges of an element differed by 0.01 e in the median, and by about 0.3 e at most, in perchlorates, where our DFT code's match a calculation with all the electrons."}, "notes": ["Sites are numbered by element in the order of the structure's list, and are given only where an element's atoms differ by 0.05 e or more.", "A Bader charge is not an oxidation state: in a salt it's usually smaller, and in an alloy it also counts how the atoms share the space.", "Our own script averages the atoms' charges, and gives any maximum of the density on a bond between two like atoms of a non-metal or metalloid to those atoms.", "Electrons between the atoms, as in an electride, count as an atom's unless the density has a maximum there."], "values": {"mean_charges_e": {"La": 1.52, "Ag": -0.3, "Zn": 0.04}, "charges_of_unlike_sites_e": {"Ag1": -0.25, "Ag2": -0.24, "Ag3": -0.4}, "mean_basin_volumes_Å3": {"La": 21.8, "Ag": 19.0, "Zn": 14.5}}, "structure": {"cell": {"a": 5.117, "b": 9.364, "c": 9.311}, "sites": [["La", "2a", 0, 0, 0], ["Ag", "4g", 0, 0.3489, 0], ["Ag", "4i", 0, 0, 0.3523], ["Ag", "4j", 0.5, 0, 0.2098], ["Zn", "4h", 0, 0.2704, 0.5], ["Zn", "8k", 0.25, 0.25, 0.25]], "relaxed_in": "r²SCAN", "starting_structure": "a calculated one from the Alexandria database"}, "ground_state": {"method": "r²SCAN", "program": "our DFT code", "energy_above_hull_meV_per_atom": 9, "magnetic_order": "none"}, "run_times": {"this_property": ["Our DFT code, r²SCAN single point with Bader charges (13 atoms, 384 k-points): 19 s on 16 vCPUs (AMD EPYC)."]}}